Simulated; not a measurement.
{"formula": "Ge2Ta2O8(SO4)", "space_group": "Cc", "property": "large polarons", "method": {"name": "r²SCAN, by Fröhlich's model and Feynman's solution of it, from the band masses, the Born charges and the vibrations at Γ", "program": "dft", "known_error": "In our tests on six simple semiconductors and halides, the electrons' coupling lay within 20% of the value that follows from measurements in five (listed by Devreese, arXiv:cond-mat/0004497) and was half of it in CuCl (whose measured phonon we took from memory), and holes, edges of d or f bands and compounds of Pb, Bi or Po weren't tested."}, "notes": ["Spin–orbit coupling is left out. Where an edge is made of the levels of Ta, other than s levels, it can change that carrier's mass severalfold, and the other values change with the mass.", "Masses are in electron masses, at the polar phonons' energy from each band edge, and α is the Fröhlich coupling. The model leaves out short-range forces, which can trap a carrier whatever its α.", "Here k is in the reciprocal vectors of the cell that is given.", "The remaining notes are on the crystal's structure and ground state.", "In a wide-gap oxide of Ti, V, Nb, Ta, Mo or W, the gap in r²SCAN is typically 0 to 15% below the measured edge of absorption, by our tests.", "With spin–orbit coupling a gap in r²SCAN is usually too narrow, so it needn't be nearer the real one than the gap without."], "caution": "The crystal's structure or ground state is in some doubt; see the notes after the results.", "structure": {"cell": {"a": 15.599, "b": 8.957, "c": 9.35, "beta": 126.04}, "sites": [["Ge", "4a", 0, 0.0316, 0], ["Ge", "4a", 0.1438, 0.3919, 0.517], ["Ta", "4a", 0.1202, 0.2514, 0.841], ["Ta", "4a", 0.3889, 0.2609, 0.6722], ["S", "4a", 0.3609, 0.1065, 0.0084], ["O", "4a", 0.0221, 0.3272, 0.3392], ["O", "4a", 0.0769, 0.0875, 0.6758], ["O", "4a", 0.0759, 0.14, 0.963], ["O", "4a", 0.1537, 0.3694, 0.7096], ["O", "4a", 0.1509, 0.4189, 0.9887], ["O", "4a", 0.2383, 0.2861, 0.5216], ["O", "4a", 0.2721, 0.1789, 1.0027], ["O", "4a", 0.3541, 0.0544, 0.5296], ["O", "4a", 0.3494, 0.1347, 0.8448], ["O", "4a", 0.4093, 0.428, 0.8103], ["O", "4a", 0.4223, 0.3532, 0.5327], ["O", "4a", 0.4591, 0.1689, 0.1651]], "relaxed_in": "r²SCAN", "starting_structure": "a guess, made by putting other elements into another crystal's structure, and relaxing or resizing it with learned potentials"}, "values": {"electron_frohlich_coupling": null, "electron_polaron_binding_meV": null, "electron_polaron_mass_m_e": null, "hole_frohlich_coupling": 9.32, "hole_polaron_binding_meV": null, "hole_polaron_mass_m_e": null, "mean_longitudinal_polar_phonon_meV": 69}, "ground_state": {"method": "r²SCAN", "program": "dft", "energy_above_hull_meV_per_atom": 5, "magnetic_order": "none"}, "notes_on_the_results": {"notes": ["ε∞ is 3.06 and ε₀ is 9.68, and 1/ε∞ − 1/ε₀, as a mean over directions, is 0.224. The longitudinal polar modes that screen most lie between 32 and 146 meV. One mean stands for them only roughly.", "Electrons, at a point near k = (0, 0.34, 0): the conductivity mass is 11, and α uses ⟨√m⟩² = 11. Summed over the polar modes, α is 10.99, and with a mean phonon of 70 meV the length √(ħ/2mω) is 2.2 Å. The polaron is bound by 1090 meV, and its mass is 2000. By direction and band, the masses run from about 3.9 to 20 or more, so one mass stands for them only roughly. The polaron's binding and mass are unsure, since so strongly coupled a carrier may well trap itself and hop, which a large polaron's model doesn't describe. The conductivity mass and the polaron's mass are unsure, since they depend on how the band is interpolated and averaged between the calculated directions. None of these numbers for the electrons counts as a value, since in some directions their band turns back short of the energy at which its mass is fitted, so that the fitted masses jump from one direction to the next, and since in r²SCAN another valley at a point near k = (0.45, 0, −0.3), or a flat stretch of the band, lies within 0.05 eV of their edge, and the model leaves that out.", "Holes, at Γ: the conductivity mass is 7.5, and α uses ⟨√m⟩² = 7.8. Summed over the polar modes, α is 9.32, and with a mean phonon of 69 meV the length √(ħ/2mω) is 2.6 Å. The polaron is bound by 841 meV, and its mass is 1300. With the band's anisotropy, the coupling adds to the polaron's mass, to first order, as α = 13.13 would in a round band. By direction and band, the masses run from about 2.4 to 160 or more, so one mass stands for them only roughly. The polaron's binding and mass count as no value, since so strongly coupled a carrier may well trap itself and hop, which a large polaron's model doesn't describe. Many carriers would lie further from the edge than the band was followed, so the conductivity mass and the polaron's mass are rough.", "Each band within 0.12 eV of an edge is calculated out to 0.4 Å⁻¹ from it, and interpolated smoothly between the calculated directions. The conductivity mass is from the carriers' mean squared speed in those bands, by Boltzmann's weights. Their kT is set to two fifths of the phonons' energy, so that a parabolic band's current would be carried at that energy.", "For the coupling and the range of masses, a band is taken as a parabola in each direction, which understates α and the polaron's mass where it flattens further out. Where it doesn't reach the phonons' energy, the parabola is fitted where it comes nearest to that, and is rough. In the coupling, a split-off band counts by its Boltzmann factor at 300 K, or is left out if it's over 0.04 eV away and flat in some direction. A polaron's mass is the conductivity mass times the factor that Feynman's whole solution gives for the ellipsoid that best fits its band.", "The remaining notes are on the crystal's structure and ground state.", "The ground state's band edges weren't searched for again with spin–orbit coupling, so its gap with that may be too wide."]}, "run_times": {"this_property": ["r²SCAN DFPT Γ-point phonons, permittivity and Born charges with their ground state (34 atoms, 24 k-points, further k-points of its own for the field's response): 5.5 min on 16 vCPUs (Intel Xeon).", "r²SCAN single point with band energies, 6 runs (34 atoms, 24 k-points): from 9 s (bands at 10 k-points) to 2.8 min (bands at 197 k-points) on 16 vCPUs, summing to 6.6 min.", "r²SCAN single point with band energies (34 atoms, 24 k-points, bands at 1 k-point): 36 s on 4 vCPUs (Intel Xeon).", "Together these used 3.3 vCPU-hours."]}}